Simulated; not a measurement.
{"formula": "Cu3PSe4", "space_group": "Pmn2_1", "property": "point defect", "of": {"defect": "F on Se's site", "site": ["Se", "2a", 0, 0.8214, 0.1423]}, "method": {"name": "r²SCAN supercell at one k-point, searched from several starting structures in PBEsol, corrected for its size, and set against HSE06's band edges", "program": "VASP 6.6.1, with our DFT code for the band edges and the permittivity, and pydefect 0.10.1 for the correction", "known_error": "Twenty donors' levels were 0.15 eV from measured ones on average, but the seven deeper than 0.1 eV were 0.4 off and the worst 1.4; formation energies were 0.5 eV off for Schottky and Frenkel pairs, nearly all in halides, and a like calculation of neutral oxygen vacancies was 0.8 eV off."}, "notes": ["F₂ is taken as no richer than at 1000 K and 1 bar, and all else is at 0 K.", "Only the nearest neighbours are listed, so longer bonds may be left out.", "The remaining notes are on the crystal's structure and ground state.", "r²SCAN puts Cu's and Ag's filled d levels too high, so such a compound's gap is typically 0.6 to 1.1 eV too narrow, and can close."], "caution": "Some of these results are doubtful; see the notes after them.", "values": {"host_band_gap_eV": 1.06, "stable_charges": null, "transition_levels": [{"charges": "0/-1", "above_valence_band_eV": null, "below_conduction_band_eV": null}], "formation_energy_with_fermi_level_at_valence_band_top_eV": {"0": null, "-1": 1.84}, "formation_energy_with_fermi_level_in_mid_gap_eV": null, "growth_for_these_energies": {"favours_the_defect": "most", "chemical_potentials_from_elements_at_0_K_eV": {"F": -3.32, "Se": -0.25}, "in_equilibrium_with": ["solid CuSe from our own calculations", "solid CuP₂ from the Materials Project", "solid PF₅ from the Materials Project"]}}, "structure": {"cell": {"a": 7.675, "b": 6.668, "c": 6.377}, "sites": [["Cu", "2a", 0, 0.1539, 0], ["Cu", "4b", 0.2465, 0.3242, 0.4897], ["P", "2a", 0, 0.8275, 0.4989], ["Se", "2a", 0, 0.1453, 0.623], ["Se", "2a", 0, 0.8214, 0.1423], ["Se", "4b", 0.2427, 0.6639, 0.6168]], "relaxed_in": "r²SCAN", "starting_structure": "a measured one from the Crystallography Open Database"}, "ground_state": {"method": "r²SCAN", "program": "our DFT code", "energy_above_hull_meV_per_atom": 0, "magnetic_order": "none"}, "notes_on_the_results": {"notes": ["Charges from +1 to −1 were calculated, in a supercell of 64 atoms whose images lie 12.0 Å apart. There, at one mean-value k-point, away from Γ, VASP relaxed ten defect structures with PBEsol, and then, with r²SCAN, the best at each charge that the defect held. A relaxation stops, often at its first step in the second functional, once it is predicted to gain under 4 meV more in the first or 8 meV in the second, and that gain is counted. One that runs out of steps may have up to 50 meV left. The size correction (after Kumagai and Oba) uses a static permittivity of 12.3 to 13.1 by axis, from our DFT code's perturbation theory with r²SCAN. That functional gives this crystal a direct gap of only 0.34 eV, so the permittivity is a rough one, from a coarse k-mesh that avoids the points of high symmetry. Of three sites it is on the one that is lowest at a charge of +1, by 0.06 and 0.07 eV in PBEsol. Its other charges were started only there, and on another site its levels may differ.", "Aligned by the mean electrostatic potential, HSE06's valence-band top lies 0.53 eV below r²SCAN's, and its conduction-band bottom 0.19 eV above r²SCAN's, whose gap is 0.34 eV with the supercell's settings. Unless it is said below, a deep level stays put while those edges move, so its depth changes by that edge's shift.", "At a charge of −1, it has 3 Cu at 2.09 Å, where Se had 1 P at 2.27 Å and 3 Cu at 2.39 Å, and lies 0.8 Å off the site.", "By a count of its electrons it could be a donor, but no run at a positive charge gave a state that is counted. r²SCAN's valence band lies above HSE06's, and may cover a donor level. So any level near that band may be wrong, and a positive charge may be stable. The hole at a charge of 0 may then be deep, so that charge's energy and levels aren't settled. That charge may be the lowest in mid-gap, so the energy there isn't settled.", "These numbers aren't settled, and are only for information. The charges that came out stable are 0 and −1. With the Fermi level at the valence-band top, the formation energy came out at 1.81 eV at a charge of 0. Counted from the valence-band top, the runs put the level (0/−1) at 0.04 eV. In mid-gap the formation energy came out at 1.31 eV."]}, "run_times": {"this_property": ["Our DFT code, r²SCAN single point (16 atoms, 36 k-points): 10 s on 4 vCPUs (AMD EPYC).", "Our DFT code, HSE06 single point with band energies (16 atoms, 54 k-points, bands at 3 k-points): 4.8 min on 16 vCPUs (AMD EPYC).", "Our DFT code, r²SCAN single point with band energies (16 atoms, 64 k-points, bands at 4 k-points): 28 s on 4 vCPUs (AMD EPYC).", "Our DFT code, r²SCAN DFPT permittivity and Born charges with their ground state (16 atoms, 36 k-points): 5.7 min on 16 vCPUs (AMD EPYC).", "Our DFT code, r²SCAN DFPT Γ-point phonons with their ground state (16 atoms, 36 k-points): 51 min on 16 vCPUs (AMD EPYC).", "pydefect, finite-size charge corrections, 9 runs: 2 to 3 s each on 4 vCPUs (AMD EPYC), summing to 21 s.", "Its runs, timed or not, include those on the perfect crystal, and any on an element, but not those behind its hull of competing phases."]}}